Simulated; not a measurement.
{"formula": "Ba3MgO", "space_group": "Pm-3m", "property": "surface energy and work function", "of": {"face": "(1 1 0)", "termination": "half a plane of Ba, with BaMgO at 1.98 Å beneath it as cut"}, "method": {"name": "r²SCAN+rVV10 on a slab", "program": "dft", "known_error": "In our r²SCAN tests on four faces of Fe and Ni, work functions were 0.25 to 1.0 eV too low, and Fe's mean surface energy matched measurement; other magnets' are untested."}, "notes": ["The slab was started in the crystal's magnetic order, and no other was tried at the face.", "The surface stress is rough: in our test on one face of a metal, it went from 0.8 to 1.9 N/m with the mesh and the thickness.", "The cut leaves half of one plane on each side, and a face that ends in a whole plane can have very different values.", "The cut breaks 13.8 Ba–Mg (3.92 to 3.96 Å) and 4.6 Ba–O (2.80 Å) bonds per nm², for the two new faces together.", "The slab is bare and stoichiometric. A learned potential (PET-OMat) chose its cut and starting positions, from which r²SCAN+rVV10 relaxed it. A reconstruction may have been missed, and no other thickness was tried."], "caution": "The crystal's structure or ground state is in some doubt; see the notes after the results.", "values": {"surface_energy_J_per_m2": 0.57, "work_function_eV": 2.66, "tensile_surface_stress_averaged_over_directions_N_per_m": 0.1, "outer_atoms_move_out_from_slab_middle_A": {"Ba": -0.1}}, "structure": {"cell": {"a": 5.569}, "sites": [["Ba", "3c", 0, 0.5, 0.5], ["Mg", "1a", 0, 0, 0], ["O", "1b", 0.5, 0.5, 0.5]], "relaxed_in": "r²SCAN+rVV10", "starting_structure": "a calculated one from the Alexandria database", "slab": {"atoms": 30, "thickness_A": 11.9, "surface_cell": {"a": 7.93, "b": 10.98, "gamma": 90.0}}}, "ground_state": {"method": "r²SCAN+rVV10", "program": "dft", "energy_above_hull_meV_per_atom": 51, "magnetic_order": "antiferromagnetic"}, "notes_on_the_results": {"notes": ["Another cut of this face gives 0.55 J/m².", "The remaining notes are on the crystal's structure and ground state.", "Only some starts reach its moments, and DFT often gives such a metal moments that the real one lacks, so this one's may not be real.", "In its magnetic order, a distortion strains the crystal by up to 1.4%, which is averaged out in the structure that is given."]}, "run_times": {"this_property": ["The learned potential PET-OMat, first guess at the structure, which DFT may not use (10 atoms): 14 s on 4 vCPUs (AMD EPYC).", "The learned potential PET-OMat, screening and relaxations of candidate slabs, 3 runs (at most 96 atoms): from 58 s (1 face) to 4.1 min (7 faces) on 16 vCPUs (AMD EPYC), summing to 6.0 min.", "r²SCAN+rVV10 relaxation in a fixed cell, 5 runs (spin-polarised, cell with vacuum): from 35 s (10 atoms, 49 k-points, 4 steps) to 5.9 min (40 atoms, 15 k-points, 7 steps) on 16 vCPUs (AMD EPYC), summing to 19 min.", "r²SCAN+rVV10 single point, 8 runs (spin-polarised): from 24 s (10 atoms, 600 k-points) to 8.9 min (40 atoms, 28 k-points, cell with vacuum) on 16 vCPUs (AMD EPYC), summing to 24 min.", "Together these used 13 vCPU-hours.", "These runs were for 5 cuts of its faces together."]}}